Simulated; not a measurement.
{"series": "The resistance of grain boundaries in V (bcc): symmetric tilt about [1-10]", "what_changes": "the tilt angle, which is 0° on (001). A member keeps its usual name, which may be another description of the same boundary.", "about": "These values are gathered from the members' own records, and the series may have further members that aren't given here. A pair of members is compared in the methods that have both. The methods disagree on it if two put it in opposite orders, each by more than any stated margin, and it's otherwise too close to tell if one is within that margin. Signs are counted likewise. A percentage is null where the mean size is within the margin. Agreement between methods doesn't show that they're right.", "quantities": [{"quantity": "the specific resistance at 300 K, in fΩ m²", "methods_and_checks": ["The resistance leaves out the perfect crystals' ballistic one. This method missed its lab check. As a share of what measured polycrystals show for each boundary crossed, which is itself uncertain by up to twofold, the median resistance of clean coincidence boundaries was about 90% in Al, 20% in Cu and 20% in Ni. Against less certain measurements it was about 50% in Au and 80% in Mo. Aluminium's coherent twin resisted 9 times as much as in its one measurement, in each of two programs. Earlier studies by this method missed too, as real boundaries in bulk metals resisted more than the calculated ones."], "members": [{"member": "Σ33 (118)[1-10] symmetric tilt boundary, at 20.1°"}, {"member": "Σ19 (116)[1-10] symmetric tilt boundary, at 26.5°"}, {"member": "Σ9 (114)[1-10] symmetric tilt boundary, at 38.9°"}, {"member": "Σ11 (113)[1-10] symmetric tilt boundary, at 50.5°"}, {"member": "Σ41 (338)[1-10] symmetric tilt boundary, at 55.9°"}, {"member": "Σ3 (112)[1-10] symmetric tilt boundary, at 70.5°"}, {"member": "Σ17 (223)[1-10] symmetric tilt boundary, at 86.6°"}, {"member": "Σ43 (556)[1-10] symmetric tilt boundary, at 99.4°"}, {"member": "Σ3 (111)[1-10] symmetric tilt boundary, at 109.5°"}, {"member": "Σ33 (554)[1-10] symmetric tilt boundary, at 121.0°"}, {"member": "Σ11 (332)[1-10] symmetric tilt boundary, at 129.5°"}, {"member": "Σ9 (221)[1-10] symmetric tilt boundary, at 141.1°"}, {"member": "Σ27 (552)[1-10] symmetric tilt boundary, at 148.4°"}, {"member": "Σ19 (331)[1-10] symmetric tilt boundary, at 153.5°"}]}]}